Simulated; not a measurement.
{"film": "amorphous In–Ga–Zn oxide (In:Ga:Zn = 1:1:2)", "defect": "an oxygen vacancy", "method": "Plane-wave PAW DFT in VASP 6.6.1, with the potentials In_d, Ga_d_GW, Zn, O and H, at 450 eV, in a periodic amorphous cell of about 72 metal atoms, made self-consistent at the one k-point (¼, ¼, ¼). Each run begins with a rough one in PBEsol, which in a charged cell gives a BRMIX warning, as it starts from neutral atoms. Every run is a single point at a structure that r²SCAN relaxed in our DFT code, in a cell that a learned potential had quenched. A defect's structure is a minimum from a search about one site. It needn't be the lowest there, nor its charge the stable one. The cell has one defect for about 100 O, and a uniform background cancels any charge. Its O are matched to the perfect film's by the least movement, which also names any vacant site, and a distance from the defect is from the nearest of that site and its H. The O K edge is the absorption of X-rays by one O's 1s electron, in the dipole approximation, as the mean of three polarisations. The cell is made self-consistent, without spin, with a whole 1s electron or half of one taken from that O and from the cell, in the meta-GGA r²SCAN or LAK. With that density held, the empty levels are found at four special k-points. A line's energy is its level, plus the cost in total energy of the whole hole in the same functional, plus one constant for each method, which puts crystalline ZnO's highest peak at 537.6 eV, the median of seven published spectra, which span 1.1 eV. Lines are Gaussians, 1 eV wide at half height, and there are no vibrations or excitations of a second electron. Everything is for 528 to 548 eV. The edge is where the cross-section first reaches 0.25 Mb, the mean energy is weighted by it, and a peak is a maximum that stands out by 3% of the highest. An initial-state shift is the depth of r²SCAN's 1s level with no hole, less the mean in the perfect cell. For that, the levels of the half of the atoms that lie furthest from the defect are aligned with the perfect cell's. The O is the hydroxyl's, or at a vacancy the one within 4 Å whose level the vacancy changes most, up or down. It's compared with the O at the same site of the perfect film. A film's spectrum would be the mean over all its O. The initial-state shifts aren't corrected for the charged defect's periodic images or background. In, Ga and Zn count as bonded to O within 2.65, 2.35 and 2.5 Å, and to H within 2.45, 2.2 and 2.25, and H to O within 1.3.", "film's_making": "The film is modelled by 8 cubic, periodic and stoichiometric cells of 162 atoms, with no surface and no hydrogen of their own. A learned potential cooled each from a melt, at 30 K/ps from 1,900 to 700 K, at no pressure. Most compositions were cooled more slowly, but those like this one then tend to crystallise. r²SCAN relaxed the cells to zero pressure, though a cube keeps a shear stress of about 1 GPa, and aged them: it put a vacancy (neutral, and +2) or a proton at each O, or a hydride beside each metal atom, relaxed, undid that and relaxed again, and kept any form that was over 0.04 eV lower with no O–O or metal–metal bond. A wider search can still find lower ones. A sputtered or ALD film isn't made so, and its structure may differ.", "known_errors": "At three sites in r²SCAN with a whole hole, a 3×3×3 mesh in place of the four k-points changed the cross-section by 1% on average, and moved the edge and peaks by at most 0.1 eV, though a faint peak can come or go. No larger cell was tried, and no second code has repeated a spectrum.", "lab_check": "Six measured peaks of crystalline β-Ga₂O₃, In₂O₃ and Mg(OH)₂ were compared with our nearest ones. On the scale that we had fixed beforehand, from the highest peaks of ZnO and MgO, r²SCAN's with a whole hole were 1.0 eV off on average, or 30% of the peaks' spacing, which misses our bar of 15%. That matched different peaks of MgO, so after seeing the spectra we set the scale here on ZnO alone. On it the miss is 0.5 eV (15%) with a whole hole in either functional, which is no fresh test. Half a hole does as well on the oxides, but gives no separate first peak in the hydroxide. The heights weren't checked, and we found no measured spectrum of a film like these or of a defect.", "series": "O K edges: oxygen vacancies in amorphous In–Ga–Zn oxide (In:Ga:Zn = 1:1:2)", "cell": {"name": "cell 8, site 79", "atoms_with_no_defect": "In18 Ga18 Zn36 O90", "side_Å": 12.73, "film's_density_g/cm³": 5.67}, "charge": "+2", "metals_about_the_vacant_site_in_the_perfect_film": "Ga2Zn", "atoms_within_4_Å_of_the_defect_or_described_below,_by_their_numbers_in_this_cell,_xyz_in_Å": "the vacant site: 0.00 0.00 0.00; Zn 68: -1.22 -0.32 2.25; O 91: 0.31 2.35 -1.30; O 152: 0.08 -2.59 -1.28; Ga 31: 1.87 2.19 -0.45; Ga 20: -0.75 -1.47 -2.46; O 131: 0.60 -0.25 -2.94; Zn 63: 2.23 -0.79 -1.94; O 88: -2.59 0.90 1.46; O 159: 2.89 0.74 -0.85; Zn 57: 1.38 -2.84 0.30; O 139: -2.08 -1.88 1.76; O 118: 0.09 0.43 3.32; O 84: -2.51 -1.33 -1.85; O 93: 2.01 2.43 1.35; O 146: 0.46 -2.84 2.03; Zn 64: 0.56 1.71 -3.14; Ga 30: 1.05 2.02 2.91; O 134: 2.86 -2.23 -0.82; In 7: -3.58 0.35 -1.04; O 95: -2.85 2.28 -0.83; Zn 70: 3.72 -0.85 0.46", "about_this_form": ["The film doesn't go back once this defect is undone, so its changes include a lasting rearrangement."], "O": "atom 91", "is": "the most changed O within 4 Å", "neighbours_(and_how_many_O_each_metal_has)": "Ga at 1.79 Å (4 O), Zn at 1.97 Å (4 O), In at 2.06 Å (5 O)", "from_the_defect_Å": 2.7, "in_the_perfect_film": "Ga at 1.81 Å (4 O), Zn at 1.96 Å (4 O), In at 2.02 Å (5 O)", "moved_from_there_Å": 0.48, "initial-state_shift_in_r²SCAN_eV": 0.66, "of_which_the_change_from_the_perfect_film_eV": 0.75, "absorption_in_the_perfect_film": {"cross-section_in_Mb_at_every_0.5_eV_from_528_eV": {"r²SCAN, whole hole": "0.00 0.00 0.00 0.00 0.00 0.01 0.06 0.14 0.27 0.46 0.60 0.59 0.58 0.61 0.75 1.00 1.10 1.02 0.90 0.90 0.90 0.80 0.69 0.64 0.61 0.57 0.51 0.43 0.37 0.32 0.29 0.27 0.25 0.23 0.23 0.25 0.28 0.34 0.41 0.46 0.46", "r²SCAN, half a hole": "0.00 0.00 0.00 0.00 0.01 0.03 0.07 0.15 0.28 0.45 0.58 0.56 0.50 0.51 0.66 0.90 1.07 1.09 1.08 1.09 1.08 1.00 0.94 0.93 0.89 0.80 0.68 0.58 0.50 0.43 0.39 0.34 0.30 0.27 0.27 0.29 0.33 0.40 0.47 0.48 0.49", "LAK, whole hole": "0.00 0.00 0.00 0.00 0.00 0.02 0.07 0.16 0.30 0.48 0.59 0.57 0.57 0.61 0.77 1.01 1.08 0.97 0.86 0.87 0.86 0.76 0.67 0.61 0.57 0.52 0.48 0.42 0.36 0.31 0.28 0.27 0.25 0.23 0.23 0.25 0.28 0.33 0.40 0.45 0.45"}, "peaks_in_eV_(and_Mb)": {"r²SCAN, whole hole": "533.1 (0.61), 536.0 (1.10)", "r²SCAN, half a hole": "533.1 (0.59), 537.7 (1.09)", "LAK, whole hole": "535.9 (1.08)"}, "edge_eV": {"r²SCAN, whole hole": 531.93, "r²SCAN, half a hole": 531.92, "LAK, whole hole": 531.84}, "mean_energy_eV": {"r²SCAN, whole hole": 538.57, "r²SCAN, half a hole": 538.91, "LAK, whole hole": 538.51}}, "absorption_with_the_defect": {"cross-section_in_Mb_at_every_0.5_eV_from_528_eV": {"r²SCAN, whole hole": "0.00 0.00 0.00 0.00 0.00 0.01 0.05 0.16 0.28 0.46 0.71 0.82 0.84 0.92 0.98 1.02 0.98 0.88 0.80 0.72 0.66 0.68 0.67 0.58 0.47 0.38 0.32 0.30 0.31 0.31 0.34 0.37 0.37 0.34 0.32 0.32 0.33 0.39 0.45 0.44 0.41", "r²SCAN, half a hole": "0.00 0.00 0.00 0.00 0.00 0.01 0.06 0.15 0.29 0.47 0.63 0.74 0.76 0.76 0.91 1.13 1.14 1.12 1.10 0.96 0.88 0.90 0.90 0.81 0.64 0.49 0.42 0.39 0.38 0.40 0.43 0.44 0.42 0.39 0.37 0.35 0.40 0.48 0.48 0.46 0.45", "LAK, whole hole": "0.00 0.00 0.00 0.00 0.00 0.01 0.07 0.17 0.29 0.51 0.74 0.79 0.82 0.90 0.95 1.00 0.97 0.85 0.75 0.69 0.67 0.67 0.63 0.55 0.44 0.35 0.30 0.28 0.29 0.30 0.32 0.35 0.35 0.33 0.32 0.31 0.32 0.39 0.44 0.42 0.40"}, "peaks_in_eV_(and_Mb)": {"r²SCAN, whole hole": "535.5 (1.02), 543.7 (0.37), 547.1 (0.45)", "r²SCAN, half a hole": "535.7 (1.16), 543.2 (0.44), 546.7 (0.49)", "LAK, whole hole": "535.6 (1.00), 543.6 (0.36), 547.0 (0.44)"}, "edge_eV": {"r²SCAN, whole hole": 531.88, "r²SCAN, half a hole": 531.87, "LAK, whole hole": 531.86}, "mean_energy_eV": {"r²SCAN, whole hole": 538.45, "r²SCAN, half a hole": 538.73, "LAK, whole hole": 538.38}}, "change_from_the_perfect_film_eV": {"edge": {"r²SCAN, whole hole": -0.04, "r²SCAN, half a hole": -0.05, "LAK, whole hole": 0.02}, "mean energy": {"r²SCAN, whole hole": -0.11, "r²SCAN, half a hole": -0.18, "LAK, whole hole": -0.13}}, "run_times": ["r²SCAN ground state, with core levels and field gradients, in VASP, 2 runs (161 to 162 atoms): 639 to 724 s each on 16 vCPUs (AMD EPYC).", "r²SCAN single point with a core hole, and its absorption at that density, in VASP, 2 runs (161 to 162 atoms): 2,062 to 2,438 s each on 16 vCPUs (Intel Xeon).", "r²SCAN single point with half a core hole, and its absorption at that density, in VASP, 2 runs (161 to 162 atoms): 2,381 to 2,832 s each on 16 vCPUs (AMD EPYC, Intel Xeon).", "LAK single point with a core hole, and its absorption at that density, in VASP, 2 runs (161 to 162 atoms): 1,879 to 2,141 s each on 16 vCPUs (AMD EPYC).", "LAK ground state, with core levels and field gradients, in VASP, 2 runs (161 to 162 atoms): 843 to 1,160 s each on 16 vCPUs (Intel Xeon)."]}